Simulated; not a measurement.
{"material": "amorphous SiO₂/largely crystalline HfO₂ with an oxide layer of 50% Li and 50% Sn, at 3.6×10¹⁴ cations/cm²", "family": "thinner and thicker dipole layers between amorphous silica and largely crystalline hafnia", "design": {"dopant": "Sn", "codopant": "Li", "share": 50, "cations": 4}, "added_cations_1e14_per_cm2": {"Li": 1.81, "Sn": 1.81}, "method": "Learned potentials made this structure. NEP89 quenched the two films, and PET-MAD relaxed them, and then, with every mass set to 25 u, melted the middle of the stack at 5000 K, held it at 3200 K for 4.5 ps, cooled it to 1400 K in 9 ps and then to 100 K, and relaxed it. r²SCAN at 500 eV (PAW, Γ point, dipole correction) then relaxed it for up to 12 steps, towards 0.12 eV/Å. Atoms tagged 0 stayed where the potentials put them, and those tagged 2 moved as one body. The undoped stacks' and crystalline oxides' values were calculated beforehand in the DFT code, with the same PAW files. A threshold shift is the vacuum step of a blank, which is the same stack with a layer of HfO₂, less this stack's. The blank's layer has as many cations as this one. What HSE06 adds to the blank is taken from a blank with eight. No cell was tested for whether bonds still join the silica to the hafnia.", "check_against_measurements": "At this dose the method failed its check. With La, Al and Y, mean shifts from the blank were 0.165 V off, where predicting no shift gives 0.166, though the three came out in the measured order. From the stack with no layer, which wasn't the check's zero, they were 0.05 V off. The measured values were interpolated or scaled from other doses, and the other elements and quantities are unchecked at this one. No measured shift was compared for Li. No measured shift was compared for Sn.", "limits": "There is no silicon channel, gate metal or fixed charge, and the layer was put at the interface by hand. The potentials have no explicit long-range electrostatics. PET-MAD's energies favour large dipoles more than r²SCAN's do, so it probably exaggerates differences between layers. The slab's free faces can set its gap. The melt's height is fixed by an assumed volume for each oxide, which the added thickness mostly repeats.", "note": "This is one small glass. Its step scatters from glass to glass by 0.6 to 1.2 V, depending on the layer, so only the mean of many is a prediction. A state's shares are as the DFT code divides it among the atoms, and another division would give other shares.", "zero_of_the_shifts": "The blank only adds HfO₂ to HfO₂, which should shift nothing, yet its vacuum step lies 0.21 ± 0.05 V from that of the stack with no layer, for an unknown cause. So the zero of these shifts is unsure by about that much, and those from the blank were mostly more negative than the measured ones.", "threshold_shift_of_all_cells_V": {"mean": -0.306, "standard_error": 0.077, "cells": 124, "mean_from_the_stack_with_no_layer": -0.094}, "r2SCAN": {"vacuum_step_hafnia_less_silica_eV": -1.355, "slab_gap_eV": 3.608, "highest_filled_state_shares": {"O": 0.95, "Si": 0.0, "Hf": 0.05, "Sn": 0.0, "Li": 0.0}, "lowest_empty_state_shares": {"O": 0.57, "Si": 0.02, "Hf": 0.08, "Sn": 0.31, "Li": 0.02}, "threshold_shift_V": -0.961, "largest_force_left_eV_per_angstrom": 0.167, "dopants": {"Li": {"effective_coordination_number": 2.84, "oxygen_bond_angstrom": 1.94, "share_of_its_oxygens_on_Si": 0.33, "share_of_its_oxygens_on_Hf": 0.67}, "Sn": {"effective_coordination_number": 4.72, "oxygen_bond_angstrom": 2.014, "share_of_its_oxygens_on_Si": 0.4, "share_of_its_oxygens_on_Hf": 0.7}}, "Si_O_Si_bridges": 44, "oxygens_on_one_Si": 8, "O_O_bonds": 0}, "structure_from_the_learned_potentials": {"cell_angstrom": [10.5, 10.5, 27.0], "elements": "O O Si O Si O O O O O Si Si O O O O O O O Si O O Si O O O O O Si O O O O Si O Si O Si O O Si O O O Si O O O Si O Si Si Si Si Si O O O O O O O O O Si Si Si Si O Si O Si Hf O O O Hf Hf O O O O O O Hf Hf O O O O O O O O O O O O O O O Hf Hf O O Hf Hf O O Hf Hf O O O Hf O O Hf Hf Hf O Hf O O O O O Hf O O Hf Hf O Hf O O O O Hf Hf O O Hf Hf O Sn Li O Li O O Sn O", "tags": "000100110111100000111011001101010000010101100100101111111100111110000000112212212121222121111221222222112111122221221122112121122211211112121112111111111", "positions_angstrom": [[3.497, 2.172, 6.133], [4.709, 10.22, 8.46], [0.591, 2.062, 8.495], [7.44, 2.559, 9.282], [2.102, 1.363, 6.143], [1.678, 7.81, 5.035], [0.81, 2.225, 10.079], [3.01, 3.34, 11.325], [9.574, 1.588, 8.151], [8.813, 0.579, 10.366], [6.912, 4.048, 9.643], [9.368, 5.282, 11.397], [5.547, 3.954, 10.524], [1.025, 2.388, 5.478], [9.637, 4.157, 6.226], [4.038, 8.484, 5.687], [7.383, 0.137, 8.102], [5.687, 0.768, 6.293], [4.587, 7.613, 10.718], [4.096, 4.475, 10.963], [10.197, 6.003, 10.168], [10.448, 8.305, 8.768], [4.586, 1.012, 9.512], [7.996, 4.757, 10.629], [1.365, 6.654, 7.416], [8.922, 6.267, 7.847], [8.066, 7.526, 9.929], [2.279, 7.76, 9.694], [2.509, 8.99, 5.793], [7.733, 9.247, 11.778], [2.26, 10.498, 5.268], [3.071, 1.049, 10.058], [4.19, 7.248, 8.064], [8.236, 1.189, 8.97], [9.948, 6.637, 5.5], [6.011, 10.142, 7.434], [7.526, 5.428, 5.806], [3.682, 6.987, 9.547], [5.747, 3.474, 6.208], [4.3, 0.227, 13.405], [4.978, 2.168, 6.748], [8.93, 6.757, 12.272], [10.0, 4.364, 12.475], [4.911, 2.234, 8.391], [9.001, 5.64, 6.355], [6.45, 6.987, 12.226], [5.216, 6.1, 6.168], [1.629, 1.094, 7.692], [0.665, 0.777, 13.449], [0.963, 3.523, 7.855], [4.843, 7.014, 12.202], [9.437, 7.049, 9.155], [5.487, 1.126, 12.656], [2.144, 2.016, 10.958], [7.732, 7.661, 11.518], [3.513, 5.396, 9.769], [4.228, 5.474, 12.278], [1.659, 1.327, 12.32], [6.573, 4.87, 8.261], [2.074, 9.091, 7.346], [6.891, 0.629, 13.296], [5.424, 1.01, 10.963], [10.281, 9.074, 11.7], [5.357, 2.713, 13.128], [9.073, 10.175, 11.656], [6.244, 4.941, 6.654], [4.938, 7.596, 6.696], [1.471, 7.997, 8.341], [6.199, 8.6, 6.968], [1.042, 6.544, 5.817], [1.518, 5.007, 5.533], [0.704, 3.779, 6.253], [9.695, 8.999, 17.817], [1.011, 6.963, 14.28], [6.338, 6.526, 20.15], [9.838, 4.003, 19.96], [7.804, 0.001, 14.967], [8.087, 5.411, 20.442], [8.083, 9.29, 21.895], [8.031, 10.208, 18.334], [6.337, 4.002, 19.958], [9.291, 2.364, 16.965], [2.837, 6.525, 20.151], [1.225, 2.758, 17.744], [4.586, 5.412, 20.442], [1.086, 0.163, 20.427], [8.09, 6.851, 21.962], [4.521, 7.998, 18.009], [9.836, 1.282, 20.142], [9.548, 10.289, 16.172], [6.518, 1.918, 15.693], [7.795, 4.768, 15.023], [8.128, 7.702, 18.134], [4.584, 9.291, 21.899], [4.587, 6.85, 21.965], [1.101, 5.287, 18.297], [6.334, 9.254, 19.946], [4.585, 4.037, 21.911], [9.837, 6.528, 20.14], [4.585, 1.595, 21.956], [9.837, 9.257, 19.944], [6.338, 8.0, 21.532], [3.202, 9.308, 14.324], [4.66, 0.041, 18.288], [2.837, 9.252, 19.945], [8.198, 6.202, 16.542], [4.482, 6.406, 16.577], [4.397, 5.294, 18.221], [9.58, 0.624, 12.97], [1.086, 5.411, 20.44], [9.837, 7.999, 21.527], [1.088, 4.037, 21.912], [1.086, 1.594, 21.958], [8.268, 5.08, 18.169], [2.837, 8.0, 21.533], [2.836, 1.278, 20.14], [3.039, 7.882, 15.936], [4.89, 1.017, 16.595], [9.837, 2.744, 21.54], [6.336, 2.744, 21.538], [0.753, 1.699, 14.749], [0.367, 1.288, 16.668], [8.085, 4.037, 21.914], [1.179, 7.987, 17.784], [2.835, 4.001, 19.957], [4.939, 5.026, 15.108], [10.122, 5.064, 16.147], [4.585, 0.162, 20.426], [1.082, 6.85, 21.962], [6.336, 1.278, 20.144], [9.96, 3.972, 17.87], [2.826, 4.012, 17.827], [8.086, 1.595, 21.96], [2.856, 9.133, 17.774], [8.506, 8.816, 14.229], [9.698, 7.553, 16.259], [6.309, 9.863, 16.121], [1.085, 9.29, 21.898], [1.046, 6.555, 16.323], [8.086, 0.165, 20.427], [2.636, 5.249, 16.172], [3.975, 2.664, 16.933], [6.468, 8.795, 17.92], [2.836, 2.744, 21.536], [4.14, 7.834, 13.375], [6.237, 3.634, 14.695], [9.6, 4.344, 14.297], [1.036, 10.466, 18.148], [3.308, 5.015, 14.167], [3.232, 10.42, 16.067], [1.254, 9.757, 13.868], [10.185, 8.105, 13.48], [6.37, 7.08, 16.437]]}, "structure_after_r2SCAN": {"cell_angstrom": [10.5, 10.5, 27.0], "elements": "O O Si O Si O O O O O Si Si O O O O O O O Si O O Si O O O O O Si O O O O Si O Si O Si O O Si O O O Si O O O Si O Si Si Si Si Si O O O O O O O O O Si Si Si Si O Si O Si Hf O O O Hf Hf O O O O O O Hf Hf O O O O O O O O O O O O O O O Hf Hf O O Hf Hf O O Hf Hf O O O Hf O O Hf Hf Hf O Hf O O O O O Hf O O Hf Hf O Hf O O O O Hf Hf O O Hf Hf O Sn Li O Li O O Sn O", "tags": "000100110111100000111011001101010000010101100100101111111100111110000000112212212121222121111221222222112111122221221122112121122211211112121112111111111", "positions_angstrom": [[3.497, 2.172, 6.133], [4.709, 10.22, 8.46], [0.591, 2.062, 8.495], [7.436, 2.563, 9.234], [2.102, 1.363, 6.143], [1.678, 7.81, 5.035], [0.793, 2.264, 10.066], [3.047, 3.309, 11.259], [9.574, 1.588, 8.151], [8.722, 0.598, 10.385], [6.959, 4.05, 9.629], [9.47, 5.261, 11.339], [5.595, 3.952, 10.509], [1.025, 2.388, 5.478], [9.637, 4.157, 6.226], [4.038, 8.484, 5.687], [7.383, 0.137, 8.102], [5.687, 0.768, 6.293], [4.628, 7.556, 10.7], [4.121, 4.449, 10.888], [10.272, 5.994, 10.109], [10.448, 8.305, 8.768], [4.575, 1.004, 9.472], [8.08, 4.715, 10.602], [1.365, 6.654, 7.416], [8.922, 6.267, 7.847], [8.098, 7.453, 9.908], [2.29, 7.749, 9.692], [2.509, 8.99, 5.793], [7.583, 9.171, 11.658], [2.26, 10.498, 5.268], [3.048, 1.051, 9.944], [4.19, 7.248, 8.064], [8.236, 1.189, 8.97], [9.948, 6.637, 5.5], [6.011, 10.142, 7.434], [7.526, 5.428, 5.806], [3.689, 6.968, 9.538], [5.747, 3.474, 6.208], [4.436, 0.178, 13.515], [4.978, 2.168, 6.748], [9.023, 6.719, 12.252], [10.197, 4.309, 12.32], [4.911, 2.234, 8.391], [9.001, 5.64, 6.355], [6.549, 6.767, 12.132], [5.216, 6.1, 6.168], [1.629, 1.094, 7.692], [0.647, 0.842, 13.263], [0.963, 3.523, 7.855], [4.954, 6.906, 12.148], [9.469, 7.036, 9.14], [5.513, 1.05, 12.58], [2.161, 2.017, 10.862], [7.784, 7.586, 11.491], [3.524, 5.37, 9.708], [4.236, 5.418, 12.215], [1.732, 1.204, 12.157], [6.573, 4.87, 8.261], [2.074, 9.091, 7.346], [7.033, 0.705, 13.046], [5.378, 0.939, 10.916], [10.127, 9.114, 11.678], [5.304, 2.638, 13.029], [8.886, 10.178, 11.68], [6.244, 4.941, 6.654], [4.938, 7.596, 6.696], [1.471, 7.997, 8.341], [6.199, 8.6, 6.968], [1.042, 6.544, 5.817], [1.518, 5.007, 5.533], [0.704, 3.779, 6.253], [9.9, 8.968, 17.365], [1.469, 7.354, 13.896], [6.511, 6.492, 19.669], [10.011, 3.969, 19.479], [7.952, 0.146, 14.792], [8.261, 5.376, 19.961], [8.257, 9.256, 21.415], [8.205, 10.154, 17.837], [6.511, 3.967, 19.477], [9.487, 2.281, 16.554], [3.01, 6.491, 19.67], [1.385, 2.706, 17.426], [4.76, 5.377, 19.961], [1.259, 0.129, 19.947], [8.264, 6.817, 21.481], [4.744, 7.925, 17.614], [10.01, 1.248, 19.661], [9.813, 10.257, 15.782], [6.645, 1.843, 15.455], [8.015, 4.6, 14.629], [8.397, 7.652, 17.543], [4.758, 9.256, 21.419], [4.761, 6.816, 21.484], [1.305, 5.246, 17.802], [6.508, 9.22, 19.465], [4.759, 4.003, 21.43], [10.011, 6.494, 19.659], [4.758, 1.561, 21.476], [10.011, 9.223, 19.463], [6.511, 7.966, 21.051], [3.024, 9.022, 14.069], [4.686, 0.027, 17.753], [3.01, 9.217, 19.465], [8.39, 6.134, 16.0], [4.695, 6.343, 16.153], [4.575, 5.193, 17.756], [9.533, 0.727, 12.902], [1.259, 5.377, 19.96], [10.011, 7.964, 21.046], [1.261, 4.003, 21.432], [1.26, 1.56, 21.478], [8.453, 5.062, 17.661], [3.01, 7.966, 21.052], [3.01, 1.244, 19.659], [3.179, 7.735, 15.693], [4.851, 0.834, 15.941], [10.01, 2.71, 21.059], [6.51, 2.709, 21.057], [0.824, 1.914, 14.44], [0.621, 1.247, 16.31], [8.259, 4.003, 21.433], [1.261, 7.904, 17.354], [3.009, 3.967, 19.476], [5.193, 4.947, 14.79], [10.339, 5.01, 15.69], [4.759, 0.128, 19.945], [1.256, 6.816, 21.481], [6.51, 1.244, 19.663], [10.128, 3.926, 17.408], [3.017, 3.912, 17.338], [8.26, 1.561, 21.479], [3.022, 9.039, 17.405], [8.437, 8.918, 14.017], [9.936, 7.487, 15.531], [6.391, 9.817, 15.746], [1.259, 9.255, 21.418], [1.289, 6.47, 15.917], [8.26, 0.13, 19.946], [2.82, 5.128, 15.679], [4.009, 2.544, 16.295], [6.663, 8.713, 17.445], [3.01, 2.71, 21.055], [4.391, 7.787, 13.339], [6.422, 3.515, 14.424], [9.86, 3.977, 14.072], [1.21, 10.387, 17.776], [3.568, 4.51, 13.937], [3.067, 10.256, 15.71], [1.142, 9.85, 13.758], [10.21, 8.191, 13.487], [6.572, 7.02, 15.991]]}, "run_times": ["melt and quench of 2 cells with the learned potential PET-MAD, 64 runs (153 atoms): 2,410 to 6,810 s each on 4 vCPUs (AMD EPYC, Intel Xeon).", "r²SCAN relaxation, 128 runs (153 atoms): 100 to 807 s each on 16 vCPUs (AMD EPYC, Intel Xeon).", "HSE06 single point, 4 runs (153 atoms): 536 to 932 s each on 16 vCPUs (AMD EPYC, Intel Xeon)."]}